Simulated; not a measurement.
{"formula": "Y3CBi", "space_group": "Pm-3m", "property": "optical response and colour of a metal", "method": {"name": "r²SCAN", "program": "dft", "known_error": "In our tests on 21 metals, its reflectance near 633 nm missed the measured one by 4 percentage points in the median, but by 19 to 28 in copper, TiN and AuAl₂, and in an earlier test by 38 in VN."}, "notes": ["The spectrum is that of independent particles, without local fields or spin–orbit coupling. The free electrons' damping isn't calculated, but taken as 0.1 eV. The transitions between bands are smeared by 0.1 eV, and their lifetimes, which would smooth peaks and dips, are left out.", "A reflectance is a flat surface's at normal incidence, and the colour is that of its mirror reflection in daylight. They and ε are means over polarisations. The film is free-standing and has that mean ε, and the sunlight is AM1.5G. The sphere is far smaller than the wavelength, and a value for a range is a mean over photon energy. The dip is the lowest clear local minimum from 390 to 750 nm, and its place is only rough.", "The lowest plasmon is taken as the first energy at which ε₁ rises through zero with an ε₂ under 2, or under 5 if that zero is sharp. The strongest peak of energy loss can lie far higher. Over 8 eV ε₁ often grazes zero, so the plasmon can be many eV wide, and another zero could have counted. Its energy hasn't been tested against measurement."], "structure": {"cell": {"a": 4.916}, "sites": [["Y", "3c", 0, 0.5, 0.5], ["C", "1b", 0.5, 0.5, 0.5], ["Bi", "1a", 0, 0, 0]], "relaxed_in": "r²SCAN", "starting_structure": "a calculated one from the Open Quantum Materials Database"}, "values": {"unscreened_plasma_energy_of_free_electrons_eV": 4.6, "lowest_plasmon_eV": 14.67, "interband_onset_eV": null, "reflectance_percent": {"450 nm": 32, "550 nm": 28, "633 nm": 39, "650 nm": 43}, "permittivity_at_633_nm": {"ε1": -0.8, "ε2": 6.8}, "dip_in_reflectance": {"wavelength_nm": 540, "reflectance_percent": 28}, "interband_ε2": {"0.5 eV": 14, "0.75 eV": 14, "1 eV": 17, "1.25 eV": 21, "1.5 eV": 14, "2 eV": 6.4, "3 eV": 8.6, "5 eV": 8.4}, "plasmonic_quality_−ε1/ε2_at_633_nm": 0.12, "colour_CIELAB": {"L*": 62, "a*": 8, "b*": -2, "C*": 9}, "sunlight_absorbed_by_an_opaque_piece_percent": 51, "daylight_through_a_10_nm_film_percent": 53, "absorption_of_a_small_sphere_in_water_um2_per_um3": {"400 to 700 nm": 19, "700 to 1350 nm": 9.2}, "mean_interband_ε2_from_800_to_2500_nm": 17}, "ground_state": {"method": "r²SCAN", "program": "dft", "energy_above_hull_meV_per_atom": 22, "magnetic_order": "none"}, "notes_on_the_results": {"notes": ["The mean ε₁ first rises through zero at 2.01 eV, but with an ε₂ of 6.6 that is too damped to count as a plasmon. The lowest zero that is sharp, or has little loss, is the plasmon at 14.67 eV.", "Up to 8 eV, the mean ε₂ of the transitions between bands has local peaks of 21 at 1.3 eV, 22 at 4.1 eV, 8.5 at 5.0 eV and 4.0 at 7.2 eV. It is already over 1 at 0.3 eV, the lowest energy that is looked at, so no onset is given. A clear window, in which it stays under 1 just above the plasmon, is looked for only where the plasmon lies under 5 eV.", "Between 0.5 and 5 eV, a small sphere of it in water absorbs with its most prominent peak at 4.80 eV, where its cross-section for each volume is 87 μm² per μm³ and ε is −3.5 + 5.9i. The sphere's plasmon needs ε₁ near −3.5 and a small ε₂.", "The remaining notes are on the crystal's structure and ground state.", "The crystal lies 22 meV per atom above another structure of this formula, one from OQMD in space group Cmmm."]}, "run_times": {"this_property": ["r²SCAN single point with independent-particle optics (5 atoms, 500 k-points, 80 bands, k·p interpolation between the k-points): 32 s on 4 vCPUs (Intel Xeon)."]}}